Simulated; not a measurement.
{"formula": "Zr2CN", "space_group": "P4/mmm", "property": "Bader charges", "method": {"name": "r²SCAN, with Bader's analysis of the density", "program": "our DFT code", "known_error": "In our tests on over 100 crystals, our DFT code's and VASP's mean charges of an element differed by 0.01 e in the median, and by about 0.3 e at most, in perchlorates, where our DFT code's match a calculation with all the electrons."}, "notes": ["A Bader charge is not an oxidation state: in a salt it's usually smaller, and in an alloy it also counts how the atoms share the space.", "Our own script averages the atoms' charges, and gives any maximum of the density on a bond between two like atoms of a non-metal or metalloid to those atoms.", "Electrons between the atoms, as in an electride, count as an atom's unless the density has a maximum there."], "caution": "The crystal's structure or ground state is in some doubt; see the notes after the results.", "structure": {"cell": {"a": 3.289, "c": 4.642}, "sites": [["Zr", "1a", 0, 0, 0], ["Zr", "1d", 0.5, 0.5, 0.5], ["C", "1b", 0, 0, 0.5], ["N", "1c", 0.5, 0.5, 0]], "relaxed_in": "r²SCAN", "starting_structure": "a calculated one from the Open Quantum Materials Database"}, "values": {"mean_charges_e": {"Zr": 2.02, "C": -2.11, "N": -1.92}, "mean_basin_volumes_Å3": {"Zr": 11.4, "C": 14.4, "N": 13.0}}, "ground_state": {"method": "r²SCAN", "program": "our DFT code", "energy_above_hull_meV_per_atom": 9, "magnetic_order": "none"}, "notes_on_the_results": {"notes": ["The remaining notes are on the crystal's structure and ground state.", "The crystal lies 9 meV per atom above another structure of this formula, one from our own calculations in space group I4_1/amd."]}, "run_times": {"this_property": ["Our DFT code, r²SCAN single point with Bader charges (4 atoms, 3,920 k-points): 12 s on 4 vCPUs (AMD EPYC)."]}}